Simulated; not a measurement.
{"formula": "La(CN2)Cl", "space_group": "P2_1/m", "property": "band gap under pressure", "method": {"name": "r²SCAN, from cells of slightly less and more volume with the shape and atoms relaxed, at 0 K", "program": "dft", "known_error": "In our tests of r²SCAN on nine mostly stiff crystals without moments, the gap's dE/d ln V was on average 1.0 eV from the measured one and its dE/dP 7 meV per GPa, though a soft crystal's error per GPa can be many times that."}, "notes": ["The remaining notes are on the crystal's structure and ground state.", "The gap in r²SCAN is typically 20 to 30% too narrow, by our tests."], "caution": "Some of these results are doubtful; see the notes after them.", "structure": {"cell": {"a": 5.338, "b": 4.035, "c": 7.589, "beta": 100.43}, "sites": [["La", "2e", 0.1781, 0.25, 0.236], ["C", "2e", 0.3466, 0.25, 0.8588], ["N", "2e", 0.1225, 0.25, 0.881], ["N", "2e", 0.5676, 0.25, 0.841], ["Cl", "2e", 0.7445, 0.25, 0.4567]], "relaxed_in": "r²SCAN", "starting_structure": "a measured one from the Crystallography Open Database"}, "values": {"gap_slope_with_pressure_meV_per_GPa": 24.9, "gap_slope_with_log_volume_eV": -1.98, "least_direct_gap_slope_with_log_volume_eV": null, "hydrostatic_bulk_modulus_GPa": 79.4}, "ground_state": {"method": "r²SCAN", "program": "dft", "energy_above_hull_meV_per_atom": 0, "band_gap_eV": 3.68, "magnetic_order": "none"}, "notes_on_the_results": {"notes": ["With 2% less and more volume (steps of 0.02 in ln V), and the shape and atoms relaxed, the pressure changes by +1.66 and −1.52 GPa, which is a bulk modulus of 79.4 GPa. Each 1% of volume changes a by 0.24%, b by 0.23% and c by 0.48%, and the angles too.", "The r²SCAN gap changes by +37 meV when squeezed and by −42 meV when stretched, so dE/d ln V is −1.98 eV and dE/dP is 24.9 meV per GPa.", "The least direct gap changes by +57 meV when squeezed and by −66 meV when stretched. Those make no single slope. The squeezed side alone gives a dE/d ln V of −2.87 eV and the stretched side −3.31, and neither counts as a result."]}, "run_times": {"this_property": ["r²SCAN relaxation in a fixed cell, 7 runs (10 atoms, 240 k-points): from 10 s (2 steps) to 20 s (5 steps) on 16 vCPUs (AMD EPYC), summing to 99 s.", "r²SCAN single point with band energies, 3 runs (10 atoms, 60 k-points): from 9 s (bands at 77 k-points) to 10 s (bands at 74 k-points) on 4 vCPUs (AMD EPYC), summing to 29 s.", "Together these used 28 vCPU-minutes."]}}